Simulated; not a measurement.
{"property": "binding energies and charge levels of a defect pair", "host": "bixbyite Y₂O₃", "formula": "Y2O3", "space_group": "Ia-3", "defect": "Ge on a site of Y next to an interstitial H", "symbol": "Ge_Y–H_i", "method": "The defects' values and the gaps are calculated by DFT, and not measured. The main ones are the hybrid HSE06's, with PBE0's and r²SCAN's beside them where those were obtained. The program is the DFT code, a plane-wave PAW code, at 420 eV, with one mean-value k-point in each supercell. In every functional the cell is held at r²SCAN's lattice, and the host's sites and the distances between them are r²SCAN's. At each charge r²SCAN relaxed many starts in the small cell (sites, bonds made or broken, spins and random moves), and the best of those in the main cell. HSE06 then relaxed the best few at the charges that might be stable, with further starts where a carrier might settle on one atom. PBE0, whose gap is wider, relaxed HSE06's lowest states again. Charged cells have Kumagai and Oba's correction (Phys. Rev. B 89, 195205), by our own code, with the static permittivity. Band edges are the perfect crystal's in the same functional, a hybrid's from a coarse mesh plus r²SCAN's change to a fine one, and they aren't shifted to the measured gap. As a check of the size, r²SCAN's lowest structures were relaxed again in the large cell. There is no spin–orbit coupling, dispersion term or vibrational energy. Each run's spin is collinear and fixed. Open shells with no net spin were tried only on dangling bonds in a covalent crystal, or where some moments had turned over by themselves. Holes on separate anions were mostly tried only with parallel spins, so their net spin is undecided.", "known_error": "Against 60 measured levels of pairs, most of them in Si and none a deep one in an oxide, this method's HSE06 missed by 0.09 eV on average and by at most 0.42, so close levels or spins may be in the wrong order, and 14 of the 60 came out metastable or at or beyond a band's edge. Against 18 measured binding energies HSE06 missed by 0.21 eV on average and by at most 0.74, nearly always binding too strongly. Other functionals' values weren't checked against measurements. Levels in wide-gap oxides and nitrides are probably less sure, since they move with the share of exact exchange. The large cell moved about 95% of r²SCAN's levels and bindings by 0.09 eV or less, though it tends to move a layered host's further. Searching 61 defects again, with three times the random moves, found a lower state in HSE06 for 5 of them, by 0.2 to 0.5 eV, and at 7 of 183 stable charges.", "definitions": "The two parts are nearest neighbours of their kinds of site, and an interstitial lies beside its partner or on an atom beside it. A binding energy is the separate parts' energy less the pair's, so it's positive where they attract. At a fixed charge the parts share it in the cheapest way that their counted states allow, which may leave a hole (h⁺) or an electron (e⁻) to the crystal. At a given Fermi level each has its own stable charge, and electrons come and go at that level. A neutral defect is the lowest of its neutral state and its charged ones with their carriers given to the crystal, at the band's edge or self-trapped. Each charge has the lowest sites, shape and spin that were found for it, so a level may join states on unlike sites. Levels are thermodynamic. Stable charges, structures and unlabelled values are HSE06's. A level at or just beyond an edge is of a localised state, and may lie inside the real gap, above all where HSE06's is too narrow. Another functional's values are for the same charges, from its own valence band, and may lie outside its own gap. They're left out where no such state was obtained in it, or its lowest isn't counted. A state isn't counted if a carrier has over 30% of its weight spread on the far half of the atoms, so shallow, hydrogen-like levels are missing, and such a donor or acceptor shows as charged across the gap. Nor is one in which the host breaks down at an extreme charge, by joining its anions with more holes than the parts bring or by further atoms leaving their sites, though most that have a milder charge's shape do count, as do most pairs with v_O at +2. Such states weren't searched in full. A state's energy is its cell's less the perfect cell's, with its electrons exchanged at the valence band's top and no reservoir for its atoms. Its nearest atoms are in Å from its middle. An atom's moment is the spin in its share of the cell, which can be a neighbour's dangling bond's. A small v is a vacancy.", "notes_with_values_in_HSE06_unless_they_name_another_method": ["Some of these results are doubtful; see the notes after them."], "band_gap_eV": {"HSE06": 5.66, "PBE0": 6.38, "r2SCAN": 4.68}, "binding_energies": {"at_fixed_charge": [{"reaction": "Ge_Y(+1) + H_i(+1) → Ge_Y–H_i(+2)", "binding_eV": {"HSE06": 0.31, "PBE0": 0.31, "r2SCAN": 0.29, "r2SCAN_in_the_large_cell": 0.28}}, {"reaction": "Ge_Y(+1) + H_i(-1) → Ge_Y–H_i(0)", "binding_eV": {"HSE06": 0.84, "PBE0": 0.83, "r2SCAN": 0.64, "r2SCAN_in_the_large_cell": 0.6}}, {"reaction": "Ge_Y(-1) + H_i(-1) → Ge_Y–H_i(-2)", "binding_eV": {"HSE06": -0.13, "PBE0": -0.13, "r2SCAN": -0.1, "r2SCAN_in_the_large_cell": -0.1}}, {"reaction": "Ge_Y(-3) + H_i(-1) → Ge_Y–H_i(-4)", "binding_eV": {"HSE06": -0.7, "PBE0": -0.7, "r2SCAN": -0.71, "r2SCAN_in_the_large_cell": -0.74}}], "by_fermi_level_in_HSE06": [{"fermi_level": "the host's own trapped hole's", "reaction": "Ge_Y(+1) + H_i(+1) → Ge_Y–H_i(+2)", "binding_eV": {"HSE06": 0.31}}, {"fermi_level": "mid-gap", "reaction": "Ge_Y(+1) + H_i(+1) → Ge_Y–H_i(+2)", "binding_eV": {"HSE06": 0.31}}, {"fermi_level": "the conduction band's bottom", "reaction": "Ge_Y(-3) + H_i(-1) → Ge_Y–H_i(-4)", "binding_eV": {"HSE06": -0.7}}], "between_neutral_defects_in_HSE06": {"binding_eV": {"HSE06": 3.28}, "with_their_carriers_in_the_crystal": []}}, "stable_charges_in_HSE06": [2, 0, -2, -4], "charge_transition_levels": [{"transition": "(+2/0)", "above_valence_band_eV": {"HSE06": 3.22, "PBE0": 3.61, "r2SCAN": 2.49, "r2SCAN_in_the_large_cell": 2.5}, "below_conduction_band_in_HSE06_eV": 2.43}, {"transition": "(0/-2)", "above_valence_band_eV": {"HSE06": 4.13, "PBE0": 4.51, "r2SCAN": 3.29, "r2SCAN_in_the_large_cell": 3.29}, "below_conduction_band_in_HSE06_eV": 1.53}, {"transition": "(-2/-4)", "above_valence_band_eV": {"HSE06": 5.5, "PBE0": 5.89, "r2SCAN": 4.74, "r2SCAN_in_the_large_cell": 4.74}, "below_conduction_band_in_HSE06_eV": 0.16}], "levels_of_metastable_charges_between": [{"transition": "(+2/+1)", "above_valence_band_eV": {"HSE06": 3.81, "r2SCAN": 2.99}, "below_conduction_band_in_HSE06_eV": 1.84}, {"transition": "(+1/0)", "above_valence_band_eV": {"HSE06": 2.64, "r2SCAN": 1.99}, "below_conduction_band_in_HSE06_eV": 3.02}, {"transition": "(0/-1)", "above_valence_band_eV": {"HSE06": 4.74, "r2SCAN": 3.9}, "below_conduction_band_in_HSE06_eV": 0.92}, {"transition": "(-1/-2)", "above_valence_band_eV": {"HSE06": 3.52, "r2SCAN": 2.69}, "below_conduction_band_in_HSE06_eV": 2.14}, {"transition": "(-2/-3)", "above_valence_band_eV": {"HSE06": 5.52, "PBE0": 5.91, "r2SCAN": 4.71, "r2SCAN_in_the_large_cell": 4.69}, "below_conduction_band_in_HSE06_eV": 0.14}, {"transition": "(-3/-4)", "above_valence_band_eV": {"HSE06": 5.48, "PBE0": 5.88, "r2SCAN": 4.76, "r2SCAN_in_the_large_cell": 4.79}, "below_conduction_band_in_HSE06_eV": 0.18}], "parts_alone": {"Ge_Y": {"stable_charges_in_HSE06": [1, -1, -2, -3], "charge_transition_levels": [{"transition": "(+1/-1)", "above_valence_band_eV": {"HSE06": 3.65, "PBE0": 4.03, "r2SCAN": 2.92, "r2SCAN_in_the_large_cell": 2.94}, "below_conduction_band_in_HSE06_eV": 2.01}, {"transition": "(-1/-2)", "above_valence_band_eV": {"HSE06": 5.15, "PBE0": 5.54, "r2SCAN": 4.32, "r2SCAN_in_the_large_cell": 4.3}, "below_conduction_band_in_HSE06_eV": 0.51}, {"transition": "(-2/-3)", "above_valence_band_eV": {"HSE06": 5.28, "PBE0": 5.68, "r2SCAN": 4.55, "r2SCAN_in_the_large_cell": 4.53}, "below_conduction_band_in_HSE06_eV": 0.38}], "levels_of_metastable_charges_between": [{"transition": "(+1/0)", "above_valence_band_eV": {"HSE06": 4.24, "PBE0": 4.63, "r2SCAN": 3.43, "r2SCAN_in_the_large_cell": 3.46}, "below_conduction_band_in_HSE06_eV": 1.42}, {"transition": "(0/-1)", "above_valence_band_eV": {"HSE06": 3.05, "PBE0": 3.44, "r2SCAN": 2.41, "r2SCAN_in_the_large_cell": 2.41}, "below_conduction_band_in_HSE06_eV": 2.6}]}, "H_i": {"stable_charges_in_HSE06": [1, -1], "charge_transition_levels": [{"transition": "(+1/-1)", "above_valence_band_eV": {"HSE06": 3.49, "PBE0": 3.87, "r2SCAN": 2.67, "r2SCAN_in_the_large_cell": 2.66}, "below_conduction_band_in_HSE06_eV": 2.17}], "levels_of_metastable_charges_between": [{"transition": "(+1/0)", "above_valence_band_eV": {"HSE06": 5.18, "r2SCAN": 4.14}, "below_conduction_band_in_HSE06_eV": 0.47}, {"transition": "(0/-1)", "above_valence_band_eV": {"HSE06": 1.79, "r2SCAN": 1.19}, "below_conduction_band_in_HSE06_eV": 3.86}]}}, "states": [{"method": "HSE06", "charge": 2, "stable_for_fermi_levels_eV": [0.0, 3.22], "net_spin_μB": 0, "structure": "One H lies between the sites, with 1 O at 0.98 Å. One Ge lies on a 6-fold site of Y, with 4 O at 1.79 to 1.82 Å. Those two atoms are 4.04 Å apart.", "energy_eV": {"HSE06": -460.405}, "of_which_Kumagai_Oba_correction_eV": 0.365, "nearest_atoms": ["H 1.23 -1.29 -0.96", "Ge -1.23 1.29 0.96", "O 0.61 -0.60 -0.63", "O 2.37 -2.50 -0.33", "O -2.40 2.22 1.95", "O -0.35 2.28 -0.27", "O -0.36 0.15 2.06", "O -2.33 0.30 -0.09", "Y 1.38 -1.38 1.37", "O -0.14 -2.65 -2.77", "O 2.82 -0.08 -2.73", "Y -1.33 -1.07 -1.79", "Y 1.37 1.29 -1.75", "O 0.42 2.95 2.39", "Y 1.36 -4.06 -1.73", "Y 4.03 -1.72 -1.72", "O -0.04 0.25 -3.21", "Y 1.36 -1.37 -4.04", "O 2.74 -2.97 -3.20"], "next_state_found": {"method": "HSE06", "higher_by_eV": {"HSE06": 0.36}, "net_spin_μB": 0, "structure": "One Ge lies 0.33 Å from a 6-fold site of Y, with 5 O at 1.79 to 2.15 Å and 1 H at 2.16 Å. One H lies between the sites, with 1 O at 0.97 Å. Those two atoms are 2.16 Å apart."}}, {"method": "HSE06", "charge": 1, "stable_for_fermi_levels_eV": null, "net_spin_μB": 1, "structure": "One Ge lies 0.48 Å from a 6-fold site of Y, with 3 O at 1.81 to 1.85 Å and 1 H at 2.12 Å. One H lies between the sites, with 1 O at 0.98 Å. Those two atoms are 2.12 Å apart. Its largest moments, in μB, are 0.34 on Ge, 0.16 on H and 0.12 on O.", "energy_eV": {"HSE06": -456.591}, "of_which_Kumagai_Oba_correction_eV": 0.071}, {"method": "HSE06", "charge": 0, "stable_for_fermi_levels_eV": [3.22, 4.13], "net_spin_μB": 0, "structure": "One Ge lies 0.51 Å from a 6-fold site of Y, with 3 O at 1.88 to 1.99 Å and 1 H at 2.01 Å. One H lies between the sites, with 1 O at 0.99 Å. Those two atoms are 2.01 Å apart.", "energy_eV": {"HSE06": -453.956}, "of_which_Kumagai_Oba_correction_eV": 0, "nearest_atoms": ["Ge 0.50 -0.57 -0.66", "H -0.50 0.57 0.66", "O -1.10 1.14 1.20", "O 1.70 -1.19 -1.97", "O -0.99 -1.53 -1.52", "O 1.39 -1.68 0.74", "Y 0.48 2.65 1.83", "O 2.06 1.46 0.77", "Y -2.30 2.25 -0.53", "Y -2.73 -0.12 2.19", "O -0.90 1.58 -2.02", "Y 0.35 -2.84 -2.87", "O -1.05 -1.15 3.28"], "next_state_found": {"method": "HSE06", "higher_by_eV": {"HSE06": 0.03}, "net_spin_μB": 0, "structure": "One Ge lies 0.49 Å from a 6-fold site of Y, with 3 O at 1.90 to 2.01 Å and 1 H at 2.06 Å. One H lies between the sites, with 1 O at 0.99 Å. Those two atoms are 2.06 Å apart."}}, {"method": "HSE06", "charge": -1, "stable_for_fermi_levels_eV": null, "net_spin_μB": 1, "structure": "One Ge lies 0.93 Å from a 6-fold site of Y, with 2 O at 1.92 to 1.93 Å and 1 H at 2.25 Å. One H lies between the sites, with 1 O at 0.99 Å. Those two atoms are 2.25 Å apart. Its largest moments, in μB, are 0.44 on Ge and 0.14 on H.", "energy_eV": {"HSE06": -449.215}, "of_which_Kumagai_Oba_correction_eV": 0.149}, {"method": "HSE06", "charge": -2, "stable_for_fermi_levels_eV": [4.13, 5.5], "net_spin_μB": 0, "structure": "One Ge lies 0.61 Å from a 6-fold site of Y, with 1 H at 1.77 Å and 2 O at 1.96 to 1.97 Å. One H lies between the sites, with 1 Ge at 1.77 Å, 3 Y at 2.40 to 2.44 Å and 6 O at 2.44 to 2.69 Å. Those two atoms are 1.77 Å apart.", "energy_eV": {"HSE06": -445.699}, "of_which_Kumagai_Oba_correction_eV": 0.526, "nearest_atoms": ["Ge -0.46 -0.58 -0.49", "H 0.46 0.58 0.49", "O 0.68 0.16 -1.91", "O 0.67 -1.90 0.42", "Y -0.61 2.16 1.94", "Y 1.96 -0.73 1.91", "Y 1.98 1.80 -0.98", "O 1.02 3.10 0.58", "O 0.53 0.59 3.10", "O -2.08 0.76 1.27", "O 3.14 0.69 0.58", "O -2.39 0.90 -2.11", "O -2.40 -2.53 0.77", "O -1.99 -2.36 -2.55"], "next_state_found": {"method": "HSE06", "higher_by_eV": {"HSE06": 0.24}, "net_spin_μB": 0, "structure": "One Ge lies 0.58 Å from a 6-fold site of Y, with 1 H at 1.76 Å and 3 O at 2.19 to 2.24 Å. One H lies between the sites, with 1 Ge at 1.76 Å, 3 Y at 2.42 Å and 6 O at 2.51 to 2.59 Å. Those two atoms are 1.76 Å apart."}}, {"method": "HSE06", "charge": -3, "stable_for_fermi_levels_eV": null, "net_spin_μB": 1, "structure": "One Ge lies 0.87 Å from a 6-fold site of Y, with 2 O at 1.93 to 1.94 Å. One H lies between the sites, with 4 Y at 2.26 to 2.35 Å and 6 O at 2.49 to 2.62 Å. Those two atoms are 4.66 Å apart. Its largest moments, in μB, are 0.53 on Ge.", "energy_eV": {"HSE06": -440.178}, "of_which_Kumagai_Oba_correction_eV": 1.113}, {"method": "HSE06", "charge": -4, "stable_for_fermi_levels_eV": [5.5, 5.66], "net_spin_μB": 0, "structure": "One Ge lies 0.84 Å from a 6-fold site of Y, with 2 O at 2.04 to 2.06 Å. One H lies between the sites, with 4 Y at 2.25 to 2.36 Å and 6 O at 2.51 to 2.65 Å. Those two atoms are 4.91 Å apart.", "energy_eV": {"HSE06": -434.698}, "of_which_Kumagai_Oba_correction_eV": 1.894, "nearest_atoms": ["Ge 2.23 -0.94 0.40", "H -2.23 0.94 -0.40", "O 3.28 -1.54 2.04", "O 3.29 0.61 -0.41", "Y -3.67 -0.41 0.68", "Y -3.27 2.41 -1.78", "Y -0.76 2.01 1.06", "Y -0.79 -0.38 -1.74", "O -4.69 0.89 -0.91", "O -2.17 0.45 2.06", "O 0.27 1.28 -0.71", "O -1.75 3.46 -0.48", "O -2.18 -1.65 -0.36", "O -2.24 0.89 -3.05", "O 0.40 -2.11 -1.27", "O 0.15 -2.28 2.23", "Y 4.51 -0.63 -1.81"], "next_state_found": {"method": "HSE06", "higher_by_eV": {"HSE06": 0.03}, "net_spin_μB": 0, "structure": "One H lies between the sites, with 4 Y at 2.26 to 2.38 Å and 6 O at 2.52 to 2.64 Å. One Ge lies 0.83 Å from a 6-fold site of Y, with 2 O at 2.03 to 2.09 Å. Those two atoms are 4.78 Å apart."}}, {"method": "HSE06", "charge": -5, "stable_for_fermi_levels_eV": null, "net_spin_μB": 1, "structure": "One H lies between the sites, with 4 Y at 2.26 to 2.37 Å and 6 O at 2.51 to 2.64 Å. One Ge lies between the sites, with 2 O at 2.11 to 2.12 Å. A 6-fold site of Y is empty, 4.24 Å from the H and 1.30 Å from the Ge. Those two atoms are 5.43 Å apart. Its largest moments, in μB, are 0.54 on Ge.", "energy_eV": {"HSE06": -428.521}, "of_which_Kumagai_Oba_correction_eV": 2.894}, {"method": "HSE06", "charge": -6, "stable_for_fermi_levels_eV": null, "net_spin_μB": 0, "structure": "One H lies between the sites, with 4 Y at 2.25 to 2.39 Å and 6 O at 2.50 to 2.65 Å. One Ge lies between the sites, with 2 O at 2.14 to 2.15 Å and 4 Y at 2.93 to 2.99 Å. A 6-fold site of Y is empty, 4.26 Å from the H and 1.46 Å from the Ge. Those two atoms are 5.61 Å apart.", "energy_eV": {"HSE06": -422.491}, "of_which_Kumagai_Oba_correction_eV": 4.081}], "search": {"charges_tried": [-6, -5, -4, -3, -2, -1, 0, 1, 2], "r2SCAN_relaxations_in_the_small_cell": 576, "r2SCAN_relaxations_in_the_main_cell": 66, "HSE06_relaxations": 38}, "host_crystal": {"lattice": "relaxed in r²SCAN", "primitive_cell_Å": ["5.3046 5.3046 5.3046", "5.3046 -5.3046 -5.3046", "-5.3046 5.3046 -5.3046"], "atoms_Å": ["Y 0.0000 0.0000 0.0000", "Y 0.0000 5.3046 0.0000", "Y 0.0000 0.0000 -5.3046", "Y 5.3046 0.0000 0.0000", "Y -2.3069 5.3046 -2.6523", "Y 7.6115 0.0000 -2.6523", "Y 2.3069 0.0000 -2.6523", "Y 2.9977 5.3046 -2.6523", "Y 2.6523 2.9977 0.0000", "Y 2.6523 2.3069 -5.3046", "Y 7.9569 2.3069 0.0000", "Y -2.6523 2.9977 -5.3046", "Y 0.0000 2.6523 -7.6115", "Y 5.3046 2.6523 2.3069", "Y 5.3046 2.6523 -2.9977", "Y 0.0000 2.6523 -2.3069", "O 1.0434 1.4936 -3.9266", "O 4.2612 3.8110 -1.3780", "O -1.0434 3.8110 -3.9266", "O 6.3480 1.4936 -1.3780", "O 1.0434 9.1156 -1.3780", "O 4.2612 -3.8110 -3.9266", "O -1.0434 6.7981 -1.3780", "O 6.3480 -1.4936 -3.9266", "O 1.3780 6.3480 -3.8110", "O 3.9266 -1.0434 -1.4936", "O 1.3780 4.2612 -1.4936", "O 3.9266 1.0434 -3.8110", "O 3.9266 6.3480 3.8110", "O 1.3780 -1.0434 -9.1156", "O 3.9266 4.2612 1.4936", "O 1.3780 1.0434 -6.7981", "O 1.4936 6.6826 1.0434", "O 3.8110 -1.3780 -6.3480", "O 3.8110 6.6826 -1.0434", "O 1.4936 -1.3780 -4.2612", "O 3.8110 3.9266 -4.2612", "O 1.4936 1.3780 -1.0434", "O 1.4936 3.9266 -6.3480", "O 3.8110 1.3780 1.0434"], "static_permittivity_in_r2SCAN_xx_yy_zz": [12.8, 12.8, 12.8], "supercells": {"small": {"atoms": 80, "nearest_image_Å": 10.6}, "main": {"atoms": 160, "nearest_image_Å": 15, "matrix": [[-1, 1, 0], [0, -1, 1], [1, 2, 1]], "k_point": [-0.02, -0.23, -0.25]}, "large": {"atoms": 320, "nearest_image_Å": 18.4}}}, "notes_on_the_results": {"notes_with_values_in_HSE06_unless_they_name_another_method": ["Ge_Y–H_i(-4) has more electrons than such parts usually hold, near the conduction band, so some may be the host's own.", "Ge_Y(-2) has more electrons than such parts usually hold, near the conduction band, so some may be the host's own.", "Ge_Y(-3) has more electrons than such parts usually hold, near the conduction band, so some may be the host's own.", "In HSE06 the host traps a hole by itself, 0.13 eV from the band's edge, so a further one that a defect holds no more than 0.05 eV deeper isn't counted."]}, "run_times": ["search of many r²SCAN relaxations, four at a time, in the small cell, 13 runs (80 to 81 atoms): 1,040 to 2,656 s each on 16 vCPUs (AMD EPYC).", "r²SCAN relaxation, in the main cell, 67 runs: 56 to 476 s each on 8 vCPUs (AMD EPYC, Intel Xeon).", "HSE06 band edges, in the primitive cell (40 atoms): 18 s on 32 vCPUs (AMD EPYC).", "r²SCAN band edges, in the primitive cell, 2 runs (40 atoms): 7 to 10 s each on 32 vCPUs (AMD EPYC).", "HSE06 relaxation, in the main cell, 39 runs: 6 to 21 s each on one H100.", "r²SCAN relaxation, in the large cell, 6 runs: 5 to 12 s each on one H100.", "PBE0 relaxation, in the main cell, 6 runs: 7 to 13 s each on one H100.", "PBE0 band edges, in the primitive cell (40 atoms): 13 s on 32 vCPUs (AMD EPYC)."]}